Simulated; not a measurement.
{"material": "amorphous Sm₀.₆Ti₀.₄O₁.₇ on GaN", "family": "amorphous insulators on GaN and silicon carbide", "design": {"channel": "GaN", "host": "Sm", "guest": "Ti", "share": 0.4, "nitrogen": 0}, "what": "one periodic stack of amorphous Sm₀.₆Ti₀.₄O₁.₇ and GaN(0001), with two interfaces", "formula": "Ga120Sm24Ti16H18N120O77", "method": "Quenched from the melt with the learned potential PET-MAD, and partly relaxed in r²SCAN (our DFT code) with the channel's inner planes held. The barriers use this stack's line-up, HSE06 edges for the channel, and dielectric-dependent PBE0 edges for the vibrating glass. The channel is two mirrored halves, whose backs are capped with hydrogen and face each other across a gap.", "check_against_measurements": {"summary": "Barriers for holes were compared with 18 photoemission values from three groups, mostly of simple oxides on GaN. A change of insulator within one group's values was 0.63 eV off, against 1.03 eV for predicting no change, but among the metal oxides alone it was hardly better than predicting no change. Barriers for electrons failed the same check (1.6 eV off, no better than no change), and oxynitrides, the interface's own dipole and the other properties are unchecked.", "properties": {"barrier for holes": {"bar": "missed, with an error in a change of 0.63 eV, where 0.5 was allowed and predicting no change gives 1.03", "least_change_taken_as_resolved": "0.65 eV"}}, "failed": {"barrier for electrons": "an error in a change of 1.63 eV, against a bar of 0.50 and 1.60 for predicting no change"}}, "known_limit": "Against 12 measured cases on GaN and SiC, ten of this method's conduction edges were within about 0.8 eV, as often high as low. MgO's was about 3 eV too low, and that of an oxide of Al and Ti 1.5 eV too high. So a change in the barrier for electrons between insulators was no better than predicting none. Where our DFT code holds a lanthanide's 4f shell in the core, it uses pslibrary's PAW files with an added f projector. That projector was set by agreement with VASP, so a repeat in VASP isn't wholly independent.", "caveats": ["The learned potential treated Sm as Y. DFT has Sm with its 4f shell in the core, so the edges leave out any 4f levels.", "By our own rule, a cell is partly crystallised if its cations' strongest Bragg peak is over half a perfect crystal's. Glassy ones have 0.15 to 0.4 of it, and some lie between.", "The hybrid's gaps of these glasses can miss those of real films by about 2 eV either way. Silica's is 9.9 eV against a measured 8.9 (Afanas'ev and Stesmans, 2000), and MgO's barriers on GaN are 2.3 eV for holes and 0.1 for electrons, against a measured 1.2 and 2.8 (Supardan and colleagues, 2019)."], "quench_ps": 13.8, "partly_crystallised": false, "strongest_bragg_peak_of_the_cations": 0.206, "barriers_ev": {"electrons": 1.085, "holes": 1.05}, "r2scan_gap_at_one_k_point_ev": 2.371, "largest_force_left_ev_angstrom": 0.46, "structure_from_learned_potential": {"lattice_angstrom": [[9.567, 5.524, 0.0], [-9.567, 5.524, 0.0], [0.0, 0.0, 45.785]], "sites_fractional": [["Ga", 0.9974, 0.5008, 0.6106], ["Ga", 0.162, 0.8317, 0.6123], ["Ga", 0.9967, 0.9949, 0.6143], ["Ga", 0.1617, 0.3299, 0.6123], ["Ga", 0.3274, 0.6669, 0.6118], ["Ga", 0.3296, 0.1663, 0.614], ["Ga", 0.4981, 0.5031, 0.6134], ["Ga", 0.6653, 0.8345, 0.6114], ["Ga", 0.4995, 0.0, 0.6123], ["Ga", 0.6708, 0.334, 0.6164], ["Ga", 0.8305, 0.6674, 0.6144], ["Ga", 0.8336, 0.1662, 0.6111], ["N", 0.1631, 0.6679, 0.5974], ["N", 0.3316, 0.9996, 0.5998], ["N", 0.1629, 0.1628, 0.5991], ["N", 0.3302, 0.4994, 0.599], ["N", 0.4962, 0.8323, 0.5984], ["N", 0.5004, 0.334, 0.601], ["N", 0.6647, 0.6669, 0.5989], ["N", 0.8347, 0.9997, 0.5984], ["N", 0.6656, 0.1675, 0.5989], ["N", 0.8293, 0.501, 0.5993], ["N", 0.9967, 0.831, 0.5987], ["N", 0.9977, 0.3336, 0.598], ["Ga", 0.1663, 0.6672, 0.5555], ["Ga", 0.333, 0.0001, 0.5565], ["Ga", 0.1661, 0.1656, 0.5565], ["Ga", 0.3332, 0.4998, 0.5563], ["Ga", 0.4995, 0.8332, 0.5559], ["Ga", 0.5006, 0.3334, 0.5574], ["Ga", 0.6667, 0.6663, 0.5563], ["Ga", 0.8343, 1.0, 0.556], ["Ga", 0.6665, 0.1676, 0.5563], ["Ga", 0.8318, 0.5001, 0.5566], ["Ga", 0.9992, 0.8329, 0.5563], ["Ga", 0.0, 0.3334, 0.5556], ["N", 0.0, 0.5, 0.5421], ["N", 0.1667, 0.8333, 0.5421], ["N", 0.0, 0.0, 0.5421], ["N", 0.1667, 0.3333, 0.5421], ["N", 0.3333, 0.6667, 0.5421], ["N", 0.3333, 0.1667, 0.5421], ["N", 0.5, 0.5, 0.5421], ["N", 0.6667, 0.8333, 0.5421], ["N", 0.5, 0.0, 0.5421], ["N", 0.6667, 0.3333, 0.5421], ["N", 0.8333, 0.6667, 0.5421], ["N", 0.8333, 0.1667, 0.5421], ["Ga", 0.0, 0.5, 0.4994], ["Ga", 0.1667, 0.8333, 0.4994], ["Ga", 0.0, 0.0, 0.4994], ["Ga", 0.1667, 0.3333, 0.4994], ["Ga", 0.3333, 0.6667, 0.4994], ["Ga", 0.3333, 0.1667, 0.4994], ["Ga", 0.5, 0.5, 0.4994], ["Ga", 0.6667, 0.8333, 0.4994], ["Ga", 0.5, 0.0, 0.4994], ["Ga", 0.6667, 0.3333, 0.4994], ["Ga", 0.8333, 0.6667, 0.4994], ["Ga", 0.8333, 0.1667, 0.4994], ["N", 0.1667, 0.6667, 0.4854], ["N", 0.3333, 1.0, 0.4854], ["N", 0.1667, 0.1667, 0.4854], ["N", 0.3333, 0.5, 0.4854], ["N", 0.5, 0.8333, 0.4854], ["N", 0.5, 0.3333, 0.4854], ["N", 0.6667, 0.6667, 0.4854], ["N", 0.8333, 1.0, 0.4854], ["N", 0.6667, 0.1667, 0.4854], ["N", 0.8333, 0.5, 0.4854], ["N", 0.0, 0.8333, 0.4854], ["N", 1.0, 0.3333, 0.4854], ["Ga", 0.1667, 0.6667, 0.4426], ["Ga", 0.3333, 1.0, 0.4426], ["Ga", 0.1667, 0.1667, 0.4426], ["Ga", 0.3333, 0.5, 0.4426], ["Ga", 0.5, 0.8333, 0.4426], ["Ga", 0.5, 0.3333, 0.4426], ["Ga", 0.6667, 0.6667, 0.4426], ["Ga", 0.8333, 1.0, 0.4426], ["Ga", 0.6667, 0.1667, 0.4426], ["Ga", 0.8333, 0.5, 0.4426], ["Ga", 0.0, 0.8333, 0.4426], ["Ga", 1.0, 0.3333, 0.4426], ["N", 0.0, 0.5, 0.4287], ["N", 0.1667, 0.8333, 0.4287], ["N", 0.0, 0.0, 0.4287], ["N", 0.1667, 0.3333, 0.4287], ["N", 0.3333, 0.6667, 0.4287], ["N", 0.3333, 0.1667, 0.4287], ["N", 0.5, 0.5, 0.4287], ["N", 0.6667, 0.8333, 0.4287], ["N", 0.5, 0.0, 0.4287], ["N", 0.6667, 0.3333, 0.4287], ["N", 0.8333, 0.6667, 0.4287], ["N", 0.8333, 0.1667, 0.4287], ["Ga", 0.0, 0.5, 0.3859], ["Ga", 0.1667, 0.8333, 0.3859], ["Ga", 0.0, 0.0, 0.3859], ["Ga", 0.1667, 0.3333, 0.3859], ["Ga", 0.3333, 0.6667, 0.3859], ["Ga", 0.3333, 0.1667, 0.3859], ["Ga", 0.5, 0.5, 0.3859], ["Ga", 0.6667, 0.8333, 0.3859], ["Ga", 0.5, 0.0, 0.3859], ["Ga", 0.6667, 0.3333, 0.3859], ["Ga", 0.8333, 0.6667, 0.3859], ["Ga", 0.8333, 0.1667, 0.3859], ["N", 0.1667, 0.6667, 0.3719], ["N", 0.3333, 1.0, 0.3719], ["N", 0.1667, 0.1667, 0.3719], ["N", 0.3333, 0.5, 0.3719], ["N", 0.5, 0.8333, 0.3719], ["N", 0.5, 0.3333, 0.3719], ["N", 0.6667, 0.6667, 0.3719], ["N", 0.8333, 1.0, 0.3719], ["N", 0.6667, 0.1667, 0.3719], ["N", 0.8333, 0.5, 0.3719], ["N", 0.0, 0.8333, 0.3719], ["N", 1.0, 0.3333, 0.3719], ["H", 0.3333, 1.0, 0.3497], ["H", 0.1667, 0.1667, 0.3497], ["H", 0.3333, 0.5, 0.3497], ["H", 0.5, 0.8333, 0.3497], ["H", 0.6667, 0.6667, 0.3497], ["H", 0.6667, 0.1667, 0.3497], ["H", 0.8333, 0.5, 0.3497], ["H", 0.0, 0.8333, 0.3497], ["H", 1.0, 0.3333, 0.3497], ["Ga", 0.9994, 0.495, 0.0018], ["Ga", 0.1597, 0.8271, 0.0006], ["Ga", 0.9926, 0.9933, 0.9995], ["Ga", 0.1626, 0.3305, 0.999], ["Ga", 0.3346, 0.6749, 0.0002], ["Ga", 0.3252, 0.1585, 0.0005], ["Ga", 0.4962, 0.5022, 0.0002], ["Ga", 0.6651, 0.8303, 0.9985], ["Ga", 0.5054, 0.0068, 0.9979], ["Ga", 0.6676, 0.3318, 0.0015], ["Ga", 0.8319, 0.6616, 0.9996], ["Ga", 0.8331, 0.1643, 0.9979], ["N", 0.1641, 0.664, 0.0147], ["N", 0.33, 0.9943, 0.0134], ["N", 0.1592, 0.1616, 0.0134], ["N", 0.329, 0.5015, 0.0133], ["N", 0.5042, 0.8382, 0.0133], ["N", 0.4953, 0.331, 0.013], ["N", 0.6662, 0.664, 0.0136], ["N", 0.8297, 0.9966, 0.0132], ["N", 0.669, 0.1671, 0.0144], ["N", 0.834, 0.4997, 0.0145], ["N", 0.9955, 0.8302, 0.014], ["N", 0.9987, 0.3295, 0.0142], ["Ga", 0.1667, 0.6664, 0.057], ["Ga", 0.3335, 0.9991, 0.0562], ["Ga", 0.1654, 0.166, 0.0564], ["Ga", 0.3323, 0.5001, 0.0562], ["Ga", 0.5013, 0.8347, 0.0561], ["Ga", 0.4993, 0.3331, 0.0563], ["Ga", 0.6669, 0.6667, 0.0564], ["Ga", 0.8327, 0.9998, 0.056], ["Ga", 0.6672, 0.1661, 0.0565], ["Ga", 0.8336, 0.5004, 0.057], ["Ga", 0.9995, 0.8332, 0.0567], ["Ga", 0.9997, 0.3321, 0.0566], ["N", 0.0, 0.5, 0.0707], ["N", 0.1667, 0.8333, 0.0707], ["N", 0.0, 0.0, 0.0707], ["N", 0.1667, 0.3333, 0.0707], ["N", 0.3333, 0.6667, 0.0707], ["N", 0.3333, 0.1667, 0.0707], ["N", 0.5, 0.5, 0.0707], ["N", 0.6667, 0.8333, 0.0707], ["N", 0.5, 0.0, 0.0707], ["N", 0.6667, 0.3333, 0.0707], ["N", 0.8333, 0.6667, 0.0707], ["N", 0.8333, 0.1667, 0.0707], ["Ga", 0.0, 0.5, 0.1134], ["Ga", 0.1667, 0.8333, 0.1134], ["Ga", 0.0, 0.0, 0.1134], ["Ga", 0.1667, 0.3333, 0.1134], ["Ga", 0.3333, 0.6667, 0.1134], ["Ga", 0.3333, 0.1667, 0.1134], ["Ga", 0.5, 0.5, 0.1134], ["Ga", 0.6667, 0.8333, 0.1134], ["Ga", 0.5, 0.0, 0.1134], ["Ga", 0.6667, 0.3333, 0.1134], ["Ga", 0.8333, 0.6667, 0.1134], ["Ga", 0.8333, 0.1667, 0.1134], ["N", 0.1667, 0.6667, 0.1274], ["N", 0.3333, 1.0, 0.1274], ["N", 0.1667, 0.1667, 0.1274], ["N", 0.3333, 0.5, 0.1274], ["N", 0.5, 0.8333, 0.1274], ["N", 0.5, 0.3333, 0.1274], ["N", 0.6667, 0.6667, 0.1274], ["N", 0.8333, 1.0, 0.1274], ["N", 0.6667, 0.1667, 0.1274], ["N", 0.8333, 0.5, 0.1274], ["N", 0.0, 0.8333, 0.1274], ["N", 1.0, 0.3333, 0.1274], ["Ga", 0.1667, 0.6667, 0.1702], ["Ga", 0.3333, 1.0, 0.1702], ["Ga", 0.1667, 0.1667, 0.1702], ["Ga", 0.3333, 0.5, 0.1702], ["Ga", 0.5, 0.8333, 0.1702], ["Ga", 0.5, 0.3333, 0.1702], ["Ga", 0.6667, 0.6667, 0.1702], ["Ga", 0.8333, 1.0, 0.1702], ["Ga", 0.6667, 0.1667, 0.1702], ["Ga", 0.8333, 0.5, 0.1702], ["Ga", 0.0, 0.8333, 0.1702], ["Ga", 1.0, 0.3333, 0.1702], ["N", 0.0, 0.5, 0.1842], ["N", 0.1667, 0.8333, 0.1842], ["N", 0.0, 0.0, 0.1842], ["N", 0.1667, 0.3333, 0.1842], ["N", 0.3333, 0.6667, 0.1842], ["N", 0.3333, 0.1667, 0.1842], ["N", 0.5, 0.5, 0.1842], ["N", 0.6667, 0.8333, 0.1842], ["N", 0.5, 0.0, 0.1842], ["N", 0.6667, 0.3333, 0.1842], ["N", 0.8333, 0.6667, 0.1842], ["N", 0.8333, 0.1667, 0.1842], ["Ga", 0.0, 0.5, 0.2269], ["Ga", 0.1667, 0.8333, 0.2269], ["Ga", 0.0, 0.0, 0.2269], ["Ga", 0.1667, 0.3333, 0.2269], ["Ga", 0.3333, 0.6667, 0.2269], ["Ga", 0.3333, 0.1667, 0.2269], ["Ga", 0.5, 0.5, 0.2269], ["Ga", 0.6667, 0.8333, 0.2269], ["Ga", 0.5, 0.0, 0.2269], ["Ga", 0.6667, 0.3333, 0.2269], ["Ga", 0.8333, 0.6667, 0.2269], ["Ga", 0.8333, 0.1667, 0.2269], ["N", 0.1667, 0.6667, 0.2409], ["N", 0.3333, 1.0, 0.2409], ["N", 0.1667, 0.1667, 0.2409], ["N", 0.3333, 0.5, 0.2409], ["N", 0.5, 0.8333, 0.2409], ["N", 0.5, 0.3333, 0.2409], ["N", 0.6667, 0.6667, 0.2409], ["N", 0.8333, 1.0, 0.2409], ["N", 0.6667, 0.1667, 0.2409], ["N", 0.8333, 0.5, 0.2409], ["N", 0.0, 0.8333, 0.2409], ["N", 1.0, 0.3333, 0.2409], ["H", 0.3333, 1.0, 0.2632], ["H", 0.1667, 0.1667, 0.2632], ["H", 0.3333, 0.5, 0.2632], ["H", 0.5, 0.8333, 0.2632], ["H", 0.6667, 0.6667, 0.2632], ["H", 0.6667, 0.1667, 0.2632], ["H", 0.8333, 0.5, 0.2632], ["H", 0.0, 0.8333, 0.2632], ["H", 1.0, 0.3333, 0.2632], ["Sm", 0.7498, 0.5503, 0.8817], ["Ti", 0.4424, 0.7946, 0.7226], ["O", 0.6834, 0.8063, 0.9583], ["Ti", 0.1346, 0.6504, 0.6735], ["O", 0.8524, 0.7864, 0.7086], ["O", 0.1329, 0.7927, 0.9603], ["O", 0.4525, 0.6352, 0.7115], ["O", 0.5559, 0.0407, 0.8348], ["Ti", 0.9783, 0.8146, 0.68], ["Ti", 0.5115, 0.898, 0.8608], ["O", 0.7127, 0.1391, 0.7017], ["O", 0.1235, 0.513, 0.7003], ["O", 0.9963, 0.2167, 0.7098], ["O", 0.6152, 0.4963, 0.7143], ["O", 0.1027, 0.503, 0.8556], ["O", 0.9431, 0.8694, 0.7976], ["Sm", 0.8346, 0.8541, 0.8505], ["O", 0.1671, 0.2088, 0.7569], ["O", 0.3246, 0.1605, 0.6545], ["O", 0.2472, 0.9796, 0.7908], ["Sm", 0.0457, 0.7333, 0.8094], ["O", 0.5889, 0.3369, 0.901], ["O", 0.6692, 0.7685, 0.8149], ["Ti", 0.8229, 0.8051, 0.9403], ["Ti", 0.0109, 0.6261, 0.9382], ["O", 0.6869, 0.9297, 0.8649], ["O", 0.9421, 0.0921, 0.8355], ["O", 0.1646, 0.666, 0.912], ["O", 0.7026, 0.1837, 0.8868], ["O", 0.0358, 0.1616, 0.8922], ["Sm", 0.1198, 0.6069, 0.7463], ["O", 0.5323, 0.9799, 0.7402], ["Ti", 0.5644, 0.2168, 0.8722], ["O", 0.0015, 0.9732, 0.6545], ["Ti", 0.7172, 0.9953, 0.7391], ["Sm", 0.8927, 0.3385, 0.6858], ["O", 0.085, 0.9782, 0.8569], ["O", 0.8828, 0.5139, 0.9105], ["O", 0.973, 0.9657, 0.9572], ["O", 0.4489, 0.1719, 0.7096], ["O", 0.5442, 0.5132, 0.8579], ["Sm", 0.8245, 0.598, 0.7357], ["O", 0.6534, 0.2308, 0.7846], ["O", 0.2119, 0.9865, 0.9098], ["O", 0.4839, 0.3346, 0.7832], ["O", 0.1687, 0.6327, 0.7972], ["Ti", 0.8409, 0.3443, 0.7807], ["O", 0.8439, 0.172, 0.9587], ["Sm", 0.4408, 0.1415, 0.807], ["O", 0.3398, 0.7139, 0.7538], ["Ti", 0.0063, 0.2106, 0.7485], ["O", 0.0475, 0.3867, 0.7645], ["O", 0.1499, 0.3163, 0.652], ["O", 0.9991, 0.5075, 0.6509], ["O", 0.8059, 0.7622, 0.8998], ["Ti", 0.0951, 0.1516, 0.8576], ["O", 0.3419, 0.7036, 0.9603], ["O", 0.8512, 0.6685, 0.9573], ["Sm", 0.1329, 0.1558, 0.6831], ["Ti", 0.3729, 0.4451, 0.8734], ["Sm", 0.1371, 0.1441, 0.933], ["O", 0.6745, 0.3461, 0.9615], ["O", 0.8511, 0.5139, 0.788], ["Ti", 0.2322, 0.9575, 0.8729], ["O", 0.3075, 0.155, 0.9602], ["O", 0.29, 0.6583, 0.6513], ["O", 0.4965, 0.5192, 0.6542], ["O", 0.1671, 0.3286, 0.9583], ["O", 0.0374, 0.7442, 0.7576], ["O", 0.4, 0.9172, 0.8881], ["O", 0.3031, 0.7935, 0.7012], ["O", 0.9892, 0.4854, 0.9604], ["O", 0.8264, 0.1559, 0.6518], ["Sm", 0.315, 0.524, 0.9377], ["O", 0.3419, 0.5801, 0.8895], ["Sm", 0.33, 0.9931, 0.6826], ["O", 0.7033, 0.6407, 0.7692], ["O", 0.8336, 0.4019, 0.7324], ["Sm", 0.403, 0.4151, 0.7492], ["Sm", 0.7873, 0.2867, 0.9327], ["O", 0.3592, 0.5146, 0.7882], ["Sm", 0.654, 0.5095, 0.8107], ["O", 0.3867, 0.7358, 0.8432], ["Sm", 0.2999, 0.4951, 0.6784], ["Sm", 0.5127, 0.3453, 0.6789], ["Sm", 0.6161, 0.2051, 0.7362], ["Sm", 0.1024, 0.9703, 0.7575], ["O", 0.1494, 0.8197, 0.6537], ["O", 0.512, 0.0016, 0.6537], ["O", 0.3389, 0.3461, 0.9074], ["Ti", 0.2168, 0.6542, 0.8727], ["O", 0.1626, 0.7809, 0.8553], ["O", 0.3763, 0.1247, 0.8563], ["O", 0.237, 0.3321, 0.8455], ["O", 0.6643, 0.8555, 0.6512], ["O", 0.0034, 0.6671, 0.6982], ["Ti", 0.7721, 0.8186, 0.7811], ["Sm", 0.1467, 0.4375, 0.8111], ["Sm", 0.7886, 0.1559, 0.8461], ["O", 0.8092, 0.1683, 0.7569], ["O", 0.84, 0.6559, 0.8407], ["Sm", 0.4892, 0.3288, 0.9427], ["O", 0.649, 0.3351, 0.8431], ["O", 0.4826, 0.5053, 0.9596], ["Ti", 0.671, 0.0143, 0.6701], ["O", 0.6484, 0.8891, 0.7039], ["O", 0.508, 0.0341, 0.9586], ["O", 0.9101, 0.3141, 0.814], ["O", 0.8285, 0.6933, 0.6544], ["O", 0.6244, 0.8424, 0.7634], ["Sm", 0.3319, 0.8831, 0.9362], ["O", 0.6866, 0.3381, 0.6564], ["Sm", 0.4392, 0.7277, 0.7956], ["O", 0.1347, 0.9712, 0.7047], ["O", 0.3169, 0.3373, 0.7038], ["O", 0.8896, 0.9922, 0.7523], ["Sm", 0.6532, 0.6983, 0.6851]]}, "structure_after_r2scan": {"lattice_angstrom": [[9.567, 5.524, 0.0], [-9.567, 5.524, 0.0], [0.0, 0.0, 45.785]], "sites_fractional": [["Ga", 0.9996, 0.5029, 0.6095], ["Ga", 0.1651, 0.8339, 0.6123], ["Ga", 0.9998, 0.9963, 0.6138], ["Ga", 0.164, 0.3314, 0.6115], ["Ga", 0.3299, 0.6709, 0.6111], ["Ga", 0.3317, 0.1667, 0.6141], ["Ga", 0.5018, 0.5055, 0.6122], ["Ga", 0.6681, 0.8378, 0.6108], ["Ga", 0.5025, 0.0018, 0.612], ["Ga", 0.6749, 0.3352, 0.6152], ["Ga", 0.8347, 0.6695, 0.614], ["Ga", 0.8363, 0.1675, 0.6115], ["N", 0.1652, 0.6703, 0.5969], ["N", 0.3344, 0.0009, 0.5997], ["N", 0.1659, 0.1643, 0.5989], ["N", 0.3324, 0.5023, 0.5989], ["N", 0.499, 0.8347, 0.598], ["N", 0.5029, 0.3349, 0.6008], ["N", 0.6691, 0.6704, 0.5987], ["N", 0.8381, 0.0024, 0.5982], ["N", 0.6687, 0.1681, 0.5987], ["N", 0.8317, 0.503, 0.5986], ["N", 0.0002, 0.8329, 0.5984], ["N", 0.9992, 0.3348, 0.5978], ["Ga", 0.1666, 0.6677, 0.5551], ["Ga", 0.3333, 0.0002, 0.5565], ["Ga", 0.1665, 0.1656, 0.5564], ["Ga", 0.3334, 0.5003, 0.5561], ["Ga", 0.4998, 0.8337, 0.5556], ["Ga", 0.5007, 0.3332, 0.5573], ["Ga", 0.6676, 0.6671, 0.5561], ["Ga", 0.8349, 0.0006, 0.5559], ["Ga", 0.667, 0.1675, 0.5562], ["Ga", 0.832, 0.5005, 0.5562], ["Ga", 0.9997, 0.8331, 0.5562], ["Ga", 0.9999, 0.3332, 0.5555], ["N", 0.0, 0.5, 0.5421], ["N", 0.1667, 0.8333, 0.5421], ["N", 0.0, 0.0, 0.5421], ["N", 0.1667, 0.3333, 0.5421], ["N", 0.3333, 0.6667, 0.5421], ["N", 0.3333, 0.1667, 0.5421], ["N", 0.5, 0.5, 0.5421], ["N", 0.6667, 0.8333, 0.5421], ["N", 0.5, 0.0, 0.5421], ["N", 0.6667, 0.3333, 0.5421], ["N", 0.8333, 0.6667, 0.5421], ["N", 0.8333, 0.1667, 0.5421], ["Ga", 0.0, 0.5, 0.4994], ["Ga", 0.1667, 0.8333, 0.4994], ["Ga", 0.0, 0.0, 0.4994], ["Ga", 0.1667, 0.3333, 0.4994], ["Ga", 0.3333, 0.6667, 0.4994], ["Ga", 0.3333, 0.1667, 0.4994], ["Ga", 0.5, 0.5, 0.4994], ["Ga", 0.6667, 0.8333, 0.4994], ["Ga", 0.5, 0.0, 0.4994], ["Ga", 0.6667, 0.3333, 0.4994], ["Ga", 0.8333, 0.6667, 0.4994], ["Ga", 0.8333, 0.1667, 0.4994], ["N", 0.1667, 0.6667, 0.4854], ["N", 0.3333, 1.0, 0.4854], ["N", 0.1667, 0.1667, 0.4854], ["N", 0.3333, 0.5, 0.4854], ["N", 0.5, 0.8333, 0.4854], ["N", 0.5, 0.3333, 0.4854], ["N", 0.6667, 0.6667, 0.4854], ["N", 0.8333, 1.0, 0.4854], ["N", 0.6667, 0.1667, 0.4854], ["N", 0.8333, 0.5, 0.4854], ["N", 0.0, 0.8333, 0.4854], ["N", 1.0, 0.3333, 0.4854], ["Ga", 0.1667, 0.6667, 0.4426], ["Ga", 0.3333, 1.0, 0.4426], ["Ga", 0.1667, 0.1667, 0.4426], ["Ga", 0.3333, 0.5, 0.4426], ["Ga", 0.5, 0.8333, 0.4426], ["Ga", 0.5, 0.3333, 0.4426], ["Ga", 0.6667, 0.6667, 0.4426], ["Ga", 0.8333, 1.0, 0.4426], ["Ga", 0.6667, 0.1667, 0.4426], ["Ga", 0.8333, 0.5, 0.4426], ["Ga", 0.0, 0.8333, 0.4426], ["Ga", 1.0, 0.3333, 0.4426], ["N", 0.0, 0.5, 0.4287], ["N", 0.1667, 0.8333, 0.4287], ["N", 0.0, 0.0, 0.4287], ["N", 0.1667, 0.3333, 0.4287], ["N", 0.3333, 0.6667, 0.4287], ["N", 0.3333, 0.1667, 0.4287], ["N", 0.5, 0.5, 0.4287], ["N", 0.6667, 0.8333, 0.4287], ["N", 0.5, 0.0, 0.4287], ["N", 0.6667, 0.3333, 0.4287], ["N", 0.8333, 0.6667, 0.4287], ["N", 0.8333, 0.1667, 0.4287], ["Ga", 0.0, 0.5, 0.3859], ["Ga", 0.1667, 0.8333, 0.3859], ["Ga", 0.0, 0.0, 0.3859], ["Ga", 0.1667, 0.3333, 0.3859], ["Ga", 0.3333, 0.6667, 0.3859], ["Ga", 0.3333, 0.1667, 0.3859], ["Ga", 0.5, 0.5, 0.3859], ["Ga", 0.6667, 0.8333, 0.3859], ["Ga", 0.5, 0.0, 0.3859], ["Ga", 0.6667, 0.3333, 0.3859], ["Ga", 0.8333, 0.6667, 0.3859], ["Ga", 0.8333, 0.1667, 0.3859], ["N", 0.1667, 0.6667, 0.3719], ["N", 0.3333, 1.0, 0.3719], ["N", 0.1667, 0.1667, 0.3719], ["N", 0.3333, 0.5, 0.3719], ["N", 0.5, 0.8333, 0.3719], ["N", 0.5, 0.3333, 0.3719], ["N", 0.6667, 0.6667, 0.3719], ["N", 0.8333, 1.0, 0.3719], ["N", 0.6667, 0.1667, 0.3719], ["N", 0.8333, 0.5, 0.3719], ["N", 0.0, 0.8333, 0.3719], ["N", 1.0, 0.3333, 0.3719], ["H", 0.3333, 1.0, 0.3497], ["H", 0.1667, 0.1667, 0.3497], ["H", 0.3333, 0.5, 0.3497], ["H", 0.5, 0.8333, 0.3497], ["H", 0.6667, 0.6667, 0.3497], ["H", 0.6667, 0.1667, 0.3497], ["H", 0.8333, 0.5, 0.3497], ["H", 0.0, 0.8333, 0.3497], ["H", 1.0, 0.3333, 0.3497], ["Ga", 0.0058, 0.4972, 0.0024], ["Ga", 0.1577, 0.8251, 0.0013], ["Ga", 0.9934, 0.9924, 0.0004], ["Ga", 0.166, 0.3303, 0.0006], ["Ga", 0.3387, 0.6843, 0.0017], ["Ga", 0.3244, 0.1541, 0.0001], ["Ga", 0.4959, 0.5094, 0.0005], ["Ga", 0.6686, 0.8326, 0.9992], ["Ga", 0.5142, 0.0106, 0.9974], ["Ga", 0.671, 0.3354, 0.0016], ["Ga", 0.8328, 0.6618, 0.0004], ["Ga", 0.8394, 0.1667, 0.9984], ["N", 0.1661, 0.6667, 0.016], ["N", 0.3342, 0.9928, 0.0127], ["N", 0.1621, 0.1601, 0.0139], ["N", 0.3292, 0.5066, 0.014], ["N", 0.5107, 0.8439, 0.0141], ["N", 0.4941, 0.3325, 0.0118], ["N", 0.6681, 0.6656, 0.0143], ["N", 0.8325, 0.9983, 0.014], ["N", 0.6741, 0.171, 0.0144], ["N", 0.8388, 0.5011, 0.0146], ["N", 0.9958, 0.83, 0.015], ["N", 0.0022, 0.3307, 0.015], ["Ga", 0.1666, 0.6666, 0.0577], ["Ga", 0.3342, 0.9986, 0.056], ["Ga", 0.1657, 0.1655, 0.0566], ["Ga", 0.3322, 0.5009, 0.0566], ["Ga", 0.5025, 0.8359, 0.0565], ["Ga", 0.4989, 0.3334, 0.0558], ["Ga", 0.6672, 0.6671, 0.0567], ["Ga", 0.833, 0.0, 0.0563], ["Ga", 0.6678, 0.1664, 0.0564], ["Ga", 0.8343, 0.5007, 0.0571], ["Ga", 0.9994, 0.8331, 0.0571], ["Ga", 0.9997, 0.3323, 0.057], ["N", 0.0, 0.5, 0.0707], ["N", 0.1667, 0.8333, 0.0707], ["N", 0.0, 0.0, 0.0707], ["N", 0.1667, 0.3333, 0.0707], ["N", 0.3333, 0.6667, 0.0707], ["N", 0.3333, 0.1667, 0.0707], ["N", 0.5, 0.5, 0.0707], ["N", 0.6667, 0.8333, 0.0707], ["N", 0.5, 0.0, 0.0707], ["N", 0.6667, 0.3333, 0.0707], ["N", 0.8333, 0.6667, 0.0707], ["N", 0.8333, 0.1667, 0.0707], ["Ga", 0.0, 0.5, 0.1134], ["Ga", 0.1667, 0.8333, 0.1134], ["Ga", 0.0, 0.0, 0.1134], ["Ga", 0.1667, 0.3333, 0.1134], ["Ga", 0.3333, 0.6667, 0.1134], ["Ga", 0.3333, 0.1667, 0.1134], ["Ga", 0.5, 0.5, 0.1134], ["Ga", 0.6667, 0.8333, 0.1134], ["Ga", 0.5, 0.0, 0.1134], ["Ga", 0.6667, 0.3333, 0.1134], ["Ga", 0.8333, 0.6667, 0.1134], ["Ga", 0.8333, 0.1667, 0.1134], ["N", 0.1667, 0.6667, 0.1274], ["N", 0.3333, 1.0, 0.1274], ["N", 0.1667, 0.1667, 0.1274], ["N", 0.3333, 0.5, 0.1274], ["N", 0.5, 0.8333, 0.1274], ["N", 0.5, 0.3333, 0.1274], ["N", 0.6667, 0.6667, 0.1274], ["N", 0.8333, 1.0, 0.1274], ["N", 0.6667, 0.1667, 0.1274], ["N", 0.8333, 0.5, 0.1274], ["N", 0.0, 0.8333, 0.1274], ["N", 1.0, 0.3333, 0.1274], ["Ga", 0.1667, 0.6667, 0.1702], ["Ga", 0.3333, 1.0, 0.1702], ["Ga", 0.1667, 0.1667, 0.1702], ["Ga", 0.3333, 0.5, 0.1702], ["Ga", 0.5, 0.8333, 0.1702], ["Ga", 0.5, 0.3333, 0.1702], ["Ga", 0.6667, 0.6667, 0.1702], ["Ga", 0.8333, 1.0, 0.1702], ["Ga", 0.6667, 0.1667, 0.1702], ["Ga", 0.8333, 0.5, 0.1702], ["Ga", 0.0, 0.8333, 0.1702], ["Ga", 1.0, 0.3333, 0.1702], ["N", 0.0, 0.5, 0.1842], ["N", 0.1667, 0.8333, 0.1842], ["N", 0.0, 0.0, 0.1842], ["N", 0.1667, 0.3333, 0.1842], ["N", 0.3333, 0.6667, 0.1842], ["N", 0.3333, 0.1667, 0.1842], ["N", 0.5, 0.5, 0.1842], ["N", 0.6667, 0.8333, 0.1842], ["N", 0.5, 0.0, 0.1842], ["N", 0.6667, 0.3333, 0.1842], ["N", 0.8333, 0.6667, 0.1842], ["N", 0.8333, 0.1667, 0.1842], ["Ga", 0.0, 0.5, 0.2269], ["Ga", 0.1667, 0.8333, 0.2269], ["Ga", 0.0, 0.0, 0.2269], ["Ga", 0.1667, 0.3333, 0.2269], ["Ga", 0.3333, 0.6667, 0.2269], ["Ga", 0.3333, 0.1667, 0.2269], ["Ga", 0.5, 0.5, 0.2269], ["Ga", 0.6667, 0.8333, 0.2269], ["Ga", 0.5, 0.0, 0.2269], ["Ga", 0.6667, 0.3333, 0.2269], ["Ga", 0.8333, 0.6667, 0.2269], ["Ga", 0.8333, 0.1667, 0.2269], ["N", 0.1667, 0.6667, 0.2409], ["N", 0.3333, 1.0, 0.2409], ["N", 0.1667, 0.1667, 0.2409], ["N", 0.3333, 0.5, 0.2409], ["N", 0.5, 0.8333, 0.2409], ["N", 0.5, 0.3333, 0.2409], ["N", 0.6667, 0.6667, 0.2409], ["N", 0.8333, 1.0, 0.2409], ["N", 0.6667, 0.1667, 0.2409], ["N", 0.8333, 0.5, 0.2409], ["N", 0.0, 0.8333, 0.2409], ["N", 1.0, 0.3333, 0.2409], ["H", 0.3333, 1.0, 0.2632], ["H", 0.1667, 0.1667, 0.2632], ["H", 0.3333, 0.5, 0.2632], ["H", 0.5, 0.8333, 0.2632], ["H", 0.6667, 0.6667, 0.2632], ["H", 0.6667, 0.1667, 0.2632], ["H", 0.8333, 0.5, 0.2632], ["H", 0.0, 0.8333, 0.2632], ["H", 1.0, 0.3333, 0.2632], ["Sm", 0.7535, 0.5421, 0.8827], ["Ti", 0.4591, 0.7988, 0.7257], ["O", 0.6842, 0.8117, 0.9593], ["Ti", 0.1371, 0.6532, 0.6722], ["O", 0.8692, 0.8015, 0.7083], ["O", 0.1197, 0.7892, 0.9616], ["O", 0.4699, 0.6422, 0.7113], ["O", 0.5258, 0.0023, 0.8285], ["Ti", 0.9905, 0.8209, 0.6794], ["Ti", 0.5115, 0.9169, 0.864], ["O", 0.7072, 0.1388, 0.7034], ["O", 0.1248, 0.5152, 0.6986], ["O", 0.9974, 0.2258, 0.7106], ["O", 0.6243, 0.5055, 0.7138], ["O", 0.1054, 0.5009, 0.8563], ["O", 0.9412, 0.8725, 0.7934], ["Sm", 0.8291, 0.8613, 0.8547], ["O", 0.1679, 0.2283, 0.7608], ["O", 0.3283, 0.1596, 0.6545], ["O", 0.2449, 0.9837, 0.7927], ["Sm", 0.0511, 0.7466, 0.81], ["O", 0.5854, 0.3261, 0.9044], ["O", 0.6755, 0.7849, 0.815], ["Ti", 0.8197, 0.7992, 0.9421], ["Ti", 0.0177, 0.6193, 0.939], ["O", 0.6786, 0.9356, 0.8666], ["O", 0.9359, 0.1031, 0.832], ["O", 0.1736, 0.6747, 0.914], ["O", 0.675, 0.1602, 0.8818], ["O", 0.0157, 0.1309, 0.8886], ["Sm", 0.1409, 0.6267, 0.7441], ["O", 0.5243, 0.9856, 0.7404], ["Ti", 0.5386, 0.2065, 0.875], ["O", 0.0036, 0.9729, 0.6538], ["Ti", 0.7275, 0.0195, 0.7377], ["Sm", 0.8888, 0.3474, 0.6861], ["O", 0.0784, 0.9735, 0.8511], ["O", 0.8853, 0.4988, 0.9133], ["O", 0.9708, 0.9571, 0.9594], ["O", 0.4471, 0.1817, 0.7115], ["O", 0.5404, 0.5191, 0.8626], ["Sm", 0.8359, 0.6111, 0.7379], ["O", 0.6775, 0.232, 0.793], ["O", 0.1781, 0.9748, 0.9081], ["O", 0.5095, 0.3391, 0.7772], ["O", 0.1998, 0.6581, 0.7988], ["Ti", 0.8588, 0.3667, 0.7816], ["O", 0.8605, 0.173, 0.9593], ["Sm", 0.4424, 0.1523, 0.8088], ["O", 0.3585, 0.686, 0.7548], ["Ti", 0.0103, 0.2252, 0.7492], ["O", 0.0534, 0.4038, 0.7646], ["O", 0.1541, 0.3203, 0.651], ["O", 0.0049, 0.5163, 0.6495], ["O", 0.8067, 0.7585, 0.902], ["Ti", 0.0867, 0.1477, 0.8538], ["O", 0.3489, 0.7335, 0.963], ["O", 0.8402, 0.6599, 0.959], ["Sm", 0.1343, 0.1599, 0.6837], ["Ti", 0.3639, 0.4374, 0.8762], ["Sm", 0.1223, 0.1373, 0.932], ["O", 0.6793, 0.352, 0.9621], ["O", 0.8628, 0.532, 0.786], ["Ti", 0.2203, 0.9582, 0.8721], ["O", 0.3065, 0.129, 0.9593], ["O", 0.2981, 0.6772, 0.6506], ["O", 0.5049, 0.5254, 0.6525], ["O", 0.1796, 0.3223, 0.9608], ["O", 0.0574, 0.7617, 0.7574], ["O", 0.4069, 0.9691, 0.889], ["O", 0.3086, 0.7845, 0.7055], ["O", 0.0373, 0.5, 0.9618], ["O", 0.8308, 0.158, 0.6523], ["Sm", 0.2882, 0.537, 0.9409], ["O", 0.3244, 0.5646, 0.8924], ["Sm", 0.3438, 0.9927, 0.6854], ["O", 0.6898, 0.6526, 0.7675], ["O", 0.8303, 0.4056, 0.7323], ["Sm", 0.4349, 0.4598, 0.7469], ["Sm", 0.7464, 0.2386, 0.9327], ["O", 0.4085, 0.5387, 0.7968], ["Sm", 0.6203, 0.5302, 0.8124], ["O", 0.3902, 0.7406, 0.8511], ["Sm", 0.3096, 0.5065, 0.6769], ["Sm", 0.521, 0.3492, 0.6774], ["Sm", 0.6094, 0.2226, 0.7422], ["Sm", 0.109, 0.9861, 0.7571], ["O", 0.1561, 0.8254, 0.6537], ["O", 0.5195, 0.0076, 0.6533], ["O", 0.33, 0.3288, 0.9076], ["Ti", 0.2165, 0.6492, 0.8739], ["O", 0.1628, 0.7807, 0.858], ["O", 0.3578, 0.1328, 0.8561], ["O", 0.2368, 0.3298, 0.8464], ["O", 0.6687, 0.8646, 0.6503], ["O", 0.0134, 0.6736, 0.6983], ["Ti", 0.7708, 0.8324, 0.7801], ["Sm", 0.1697, 0.4484, 0.8107], ["Sm", 0.7656, 0.1642, 0.8365], ["O", 0.815, 0.1843, 0.7583], ["O", 0.8278, 0.6576, 0.8406], ["Sm", 0.4822, 0.3378, 0.9456], ["O", 0.6245, 0.3244, 0.8449], ["O", 0.4755, 0.5218, 0.9606], ["Ti", 0.6753, 0.0186, 0.6704], ["O", 0.656, 0.8972, 0.7043], ["O", 0.5369, 0.0527, 0.9574], ["O", 0.9322, 0.3525, 0.8153], ["O", 0.8394, 0.6925, 0.6541], ["O", 0.6308, 0.869, 0.7636], ["Sm", 0.3265, 0.9152, 0.9383], ["O", 0.6982, 0.3398, 0.6551], ["Sm", 0.45, 0.7645, 0.8], ["O", 0.1418, 0.9726, 0.7043], ["O", 0.323, 0.3475, 0.7044], ["O", 0.8916, 0.0087, 0.7511], ["Sm", 0.668, 0.7087, 0.6838]]}, "definitions": "The barrier for holes is the channel's valence edge less the insulator's, and that for electrons is the insulator's conduction edge less the channel's. By our own rule, the glass's valence edge passes over one filled level for every 20 anions, which in oxides usually puts it 0.2 to 0.7 eV under the highest, and with nitrogen can put it further. Its conduction edge passes over up to as many empty levels that are spread over fewer than ten atoms.", "run_times": ["r²SCAN and HSE06 on the channel's crystal in our DFT code (4 atoms): 11 s on 16 vCPUs (Intel Xeon).", "melt, quench and vibrations of the glass with PET-MAD, 6 runs (100 atoms): 1,470 to 1,981 s each on 4 vCPUs (AMD EPYC).", "r²SCAN relaxation of the glass in our DFT code, 6 runs (100 atoms): 334 to 703 s each on 16 vCPUs (Intel Xeon).", "levels of the glass in our DFT code, once with HSE06 and twice with dielectric-dependent PBE0, 6 runs (100 atoms): 313 to 449 s each on 16 vCPUs (AMD EPYC, Intel Xeon).", "melt and quench of the insulator on the channel with PET-MAD, 10 runs (285 atoms): 716 to 1,649 s each on 16 vCPUs (AMD EPYC, Intel Xeon).", "r²SCAN relaxation of the stack in our DFT code, 10 runs (375 atoms): 560 to 1,437 s each on 16 vCPUs (AMD EPYC, Intel Xeon)."]}